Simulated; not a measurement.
{"material": "Ni(111) on LaAlO₃(10−10) (rhombohedral perovskite structure)", "family": "metal films on oxides and halides", "design": {"metal": "Ni(111)", "substrate": "LaAlO3(10-10)"}, "interface": "Ni(111) on LaAlO₃(10−10) (rhombohedral perovskite structure)", "metal_structure": "fcc", "model": "A clean film on a clean face, at 0 K. It is strained to a common cell with at least six of its atoms to a layer, and never to a smaller one or a multiple of that, even where the two lattices match, so it usually meets the face at many different sites. The work of adhesion is the work to part them, or twice the metal's surface energy if that is less. The contact angle follows from it by the Young–Dupré equation.", "method": "r²SCAN+rVV10 with PAW at 450 eV, in the DFT code. The learned potential PET-MAD searched for the face's reconstruction and the film's placing, and DFT relaxed the lowest that it found, with the ceramic's lower half held and the film's outer layers rigid. There is no dipole correction. Each material's crystal and surface energy, and an insulator's band edges, were calculated once beforehand, and aren't among this design's timed runs.", "check_against_measurements": {"summary": "The work of adhesion was compared with published wetting, mostly read at second hand (Harding 1970, Ogino 1973, Li 1992, Gladkikh 2015, and others). Nearly all is of liquid drops, whose works were divided by 0.78, the median ratio of the liquids' measured tensions to the calculated surface energies. On 46 pairs, changes were 0.73 J/m² off, against 0.84 for predicting none, but changes of substrate alone were no better than predicting none, and Fe, Co and Ni on silica came out about 1 J/m² too low. So the least change is supported only for a change of metal. A single contact angle, fitted to all pairs, does better, at 0.60. Pairs that reacted in the laboratory were left out, though some are allowed here, such as Ti on MgO. The angle was not scored, and the height and the barrier are unchecked. Three pairs that were found later, on Y₂O₃ and BaTiO₃, were missed by 0.4 to 0.6 J/m², and leave those figures nearly as they are. Only 16 of the listed crystals were compared, so the rest are unchecked, as are films of Sb, Bi and compounds.", "properties": {"work of adhesion": {"bar": "missed, with an error in a change of 0.73 J/m² where at most 0.45 was allowed, and 73% of signs right where 80% were needed", "least_change_taken_as_resolved": "0.8 J/m²"}}, "failed": {"a work of adhesion's change between two substrates": "an error in a change of 0.68 J/m², against a bar of 0.45 and 0.60 for predicting no change"}}, "warnings": ["The pair was screened for reactions by a potential with no spin, which can miss this metal's."], "work_of_adhesion_J_per_m2": 1.29, "work_to_part_J_per_m2": 1.29, "work_to_part_before_sides_relax_J_per_m2": 2.01, "work_to_part_by_PET_MAD_J_per_m2": 0.97, "given_back_as_sides_relax_J_per_m2": {"film": 0.19, "ceramic": 0.53}, "contact_angle_degrees": 118, "metal_surface_energy_J_per_m2": 2.47, "ceramic_surface_energy_mean_of_both_faces_J_per_m2": 1.86, "first_layer_above_highest_ceramic_atom_angstrom": 1.29, "first_layer_to_nearest_ceramic_atom": {"Ni–O": {"least_angstrom": 1.96, "mean_angstrom": 2.62, "film_atoms": 27, "film_atoms_near_the_least": 12, "near_means_within_angstrom": 0.35}, "Ni–La": {"least_angstrom": 2.71, "mean_angstrom": 3.4, "film_atoms": 27, "film_atoms_near_the_least": 6, "near_means_within_angstrom": 0.35}, "Ni–Al": {"least_angstrom": 2.56, "mean_angstrom": 3.42, "film_atoms": 27, "film_atoms_near_the_least": 4, "near_means_within_angstrom": 0.35}}, "in_the_top_angstrom_of_a_cell_of_the_bare_face": "2 O and 2 La", "area_angstrom2": 140.0, "film_principal_strains": [0.0648, -0.064], "angle_as_laid_between_film_shortest_in_plane_bond_and_face_shortest_repeat_degrees": 22.2, "k_mesh": [3, 2, 1], "electron_barrier_with_HSE06_edges_eV": 2.05, "ceramic_HSE06_gap_on_its_mesh_eV": 5.29, "barrier_range_over_the_middle_atoms_eV": 0.52, "barrier_definition": "The bulk's HSE06 conduction edge, lined up on the electrostatic potential at the slab's middle atoms, less the slab's r²SCAN+rVV10 Fermi level. The range is the span of those atoms' line-ups. That span is between single sites of a thin, relaxed slab, and isn't the mean's error. In 173 test designs the innermost atoms alone moved the mean by at most about 0.25 eV.", "bulk_HSE06_and_r2SCAN_edges_seconds_on_16_CPUs": 36, "crystals": ["LaAlO₃ is indexed in R-3c, with a = 5.353 Å, c = 13.077 Å, as DFT relaxed it. It started from the Crystallography Open Database's entry 1521190, which PET-MAD relaxed first."], "structure_relaxed_by_PET_MAD": {"cell_angstrom": [[4.056, -9.908, 0.0], [14.13, 0.0, 0.0], [0.0, 0.0, 28.007]], "elements": ["O", "O", "O", "O", "O", "O", "La", "La", "La", "La", "Al", "Al", "Al", "Al", "O", "O", "O", "O", "O", "O", "O", "O", "O", "O", "O", "O", "La", "La", "La", "La", "Al", "Al", "Al", "Al", "O", "O", "O", "O", "O", "O", "O", "O", "O", "O", "O", "O", "La", "La", "La", "La", "Al", "Al", "Al", "Al", "O", "O", "O", "O", "O", "O", "O", "O", "O", "O", "O", "O", "La", "La", "La", "La", "Al", "Al", "Al", "Al", "O", "O", "O", "O", "O", "O", "O", "O", "O", "O", "O", "O", "La", "La", "La", "La", "Al", "Al", "Al", "Al", "O", "O", "O", "O", "O", "O", "O", "O", "O", "O", "O", "O", "La", "La", "La", "La", "Al", "Al", "Al", "Al", "O", "O", "O", "O", "O", "O", "Ni", "Ni", "Ni", "Ni", "Ni", "Ni", "Ni", "Ni", "Ni", "Ni", "Ni", "Ni", "Ni", "Ni", "Ni", "Ni", "Ni", "Ni", "Ni", "Ni", "Ni", "Ni", "Ni", "Ni", "Ni", "Ni", "Ni", "Ni", "Ni", "Ni", "Ni", "Ni", "Ni", "Ni", "Ni", "Ni", "Ni", "Ni", "Ni", "Ni", "Ni", "Ni", "Ni", "Ni", "Ni", "Ni", "Ni", "Ni", "Ni", "Ni", "Ni", "Ni", "Ni", "Ni", "Ni", "Ni", "Ni", "Ni", "Ni", "Ni", "Ni", "Ni", "Ni", "Ni", "Ni", "Ni", "Ni", "Ni", "Ni", "Ni", "Ni", "Ni", "Ni", "Ni", "Ni", "Ni", "Ni", "Ni", "Ni", "Ni", "Ni", "Ni", "Ni", "Ni", "Ni", "Ni", "Ni", "Ni", "Ni", "Ni", "Ni", "Ni", "Ni", "Ni", "Ni", "Ni", "Ni", "Ni", "Ni", "Ni", "Ni", "Ni", "Ni", "Ni", "Ni", "Ni", "Ni", "Ni"], "positions_angstrom": [[7.016, -8.366, 5.501], [4.988, -3.412, 5.501], [11.271, -1.504, 5.5], [13.299, -6.458, 5.5], [13.994, -3.25, 6.619], [16.022, -8.204, 6.619], [8.982, -7.933, 6.414], [6.954, -2.979, 6.414], [15.004, -5.385, 6.414], [12.976, -0.43, 6.414], [12.059, -6.616, 6.667], [10.031, -1.662, 6.667], [6.019, -9.119, 6.666], [3.991, -4.164, 6.666], [7.731, -5.211, 6.62], [5.703, -0.256, 6.62], [3.483, -5.816, 6.94], [1.455, -0.862, 6.94], [10.541, -5.791, 6.94], [8.513, -0.837, 6.94], [9.638, -3.254, 7.312], [11.666, -8.208, 7.312], [4.624, -8.256, 7.31], [2.596, -3.302, 7.31], [5.14, -3.922, 8.05], [7.168, -8.876, 8.05], [12.131, -3.669, 8.011], [14.159, -8.623, 8.011], [6.108, -6.216, 8.011], [4.08, -1.262, 8.011], [15.132, -2.465, 7.869], [17.16, -7.419, 7.869], [9.093, -4.97, 7.87], [7.065, -0.016, 7.87], [13.05, -5.984, 8.05], [11.022, -1.03, 8.05], [8.605, -6.692, 8.636], [6.577, -1.738, 8.636], [13.577, -1.581, 8.636], [15.605, -6.535, 8.636], [14.698, -4.066, 8.992], [16.726, -9.02, 8.992], [7.66, -4.134, 8.993], [9.688, -9.088, 8.993], [10.197, -4.731, 9.473], [12.225, -9.685, 9.473], [5.012, -9.512, 9.594], [2.984, -4.558, 9.594], [11.067, -7.043, 9.595], [9.039, -2.089, 9.595], [8.104, -8.254, 9.596], [6.076, -3.3, 9.596], [14.153, -5.771, 9.596], [12.125, -0.817, 9.596], [3.985, -6.816, 9.473], [1.957, -1.861, 9.473], [11.64, -2.546, 10.194], [13.668, -7.5, 10.194], [6.546, -7.362, 10.194], [4.518, -2.408, 10.194], [5.599, -4.898, 10.504], [7.619, -9.852, 10.518], [12.688, -4.971, 10.506], [10.659, -0.037, 10.485], [13.189, -0.577, 11.146], [15.217, -5.533, 11.118], [8.119, -5.355, 11.04], [6.104, -0.415, 11.036], [14.179, -2.867, 11.045], [16.209, -7.804, 10.996], [11.109, -4.14, 11.054], [13.138, -9.099, 11.056], [5.059, -6.606, 11.068], [3.031, -1.644, 11.07], [9.015, -7.668, 11.132], [7.012, -2.738, 11.146], [4.504, -8.293, 11.731], [2.476, -3.326, 11.658], [9.559, -3.292, 11.735], [11.567, -8.271, 11.648], [10.61, -5.735, 11.913], [8.596, -0.799, 11.956], [3.574, -5.814, 11.898], [1.568, -0.826, 12.001], [6.1, -6.393, 12.755], [4.089, -1.501, 12.763], [13.088, -6.138, 12.709], [11.123, -1.259, 12.634], [7.092, -8.71, 12.745], [5.086, -3.746, 12.703], [2.029, -4.941, 12.667], [-0.014, 0.0, 12.761], [10.099, -7.456, 12.675], [8.079, -2.472, 12.739], [12.005, -3.544, 12.74], [14.024, -8.558, 12.691], [7.611, -4.192, 13.331], [9.645, -9.173, 13.234], [14.625, -4.054, 13.263], [16.572, -9.079, 13.336], [13.654, -1.633, 13.547], [15.676, -6.551, 13.507], [8.629, -6.624, 13.545], [6.607, -1.663, 13.562], [9.406, -2.113, 14.132], [11.355, -7.148, 13.986], [3.996, -6.957, 14.1], [2.042, -2.136, 14.101], [10.125, -4.617, 14.078], [12.069, -9.454, 14.099], [7.19, -5.744, 14.123], [5.136, -0.765, 14.126], [13.252, -3.28, 14.138], [15.224, -8.163, 13.972], [5.086, -9.164, 14.166], [3.176, -4.309, 13.981], [12.566, -4.778, 14.934], [14.083, -8.371, 15.302], [5.702, -5.364, 15.116], [3.6, -0.051, 14.86], [3.217, -0.901, 16.54], [4.935, -2.677, 16.553], [7.376, -2.321, 16.542], [9.771, -2.009, 16.016], [12.355, -1.634, 16.478], [14.777, -1.213, 16.665], [6.748, -4.522, 16.532], [9.166, -4.172, 16.655], [11.692, -3.837, 16.463], [14.2, -3.388, 16.567], [2.455, -3.069, 16.7], [6.076, -6.793, 16.485], [8.497, -6.385, 16.529], [10.898, -6.018, 16.678], [13.452, -5.581, 16.473], [15.942, -5.265, 16.563], [4.225, -4.869, 16.502], [7.884, -8.607, 16.303], [10.32, -8.223, 16.59], [12.728, -7.803, 16.631], [15.291, -7.48, 16.573], [3.548, -7.121, 16.702], [5.712, -0.528, 16.561], [8.048, -0.146, 16.721], [14.612, -9.782, 16.532], [17.041, -9.332, 16.558], [5.271, -8.975, 16.111], [1.885, -0.355, 18.497], [3.661, -2.182, 18.551], [6.148, -1.835, 18.542], [8.688, -1.525, 18.484], [11.058, -1.107, 18.448], [13.481, -0.73, 18.565], [5.437, -4.029, 18.536], [7.868, -3.662, 18.544], [10.436, -3.295, 18.444], [12.851, -2.933, 18.516], [15.304, -2.548, 18.594], [4.795, -6.244, 18.541], [7.242, -5.88, 18.54], [9.685, -5.49, 18.585], [12.183, -5.135, 18.539], [14.656, -4.755, 18.522], [3.028, -4.43, 18.538], [6.603, -8.086, 18.366], [9.017, -7.698, 18.503], [11.515, -7.346, 18.56], [13.959, -6.933, 18.529], [16.396, -6.595, 18.564], [4.339, 0.02, 18.516], [10.824, -9.525, 18.59], [13.338, -9.172, 18.573], [15.806, -8.815, 18.551], [4.214, -8.493, 18.479], [0.569, 0.137, 20.506], [2.367, -1.698, 20.506], [4.833, -1.331, 20.506], [7.3, -0.964, 20.506], [9.766, -0.597, 20.506], [12.233, -0.23, 20.506], [4.165, -3.533, 20.506], [6.631, -3.166, 20.506], [9.098, -2.799, 20.506], [11.564, -2.432, 20.506], [14.031, -2.065, 20.506], [3.496, -5.735, 20.506], [5.962, -5.368, 20.506], [8.429, -5.001, 20.506], [10.896, -4.634, 20.506], [13.362, -4.267, 20.506], [15.829, -3.9, 20.506], [5.294, -7.57, 20.506], [7.76, -7.203, 20.506], [10.227, -6.836, 20.506], [12.693, -6.469, 20.506], [15.16, -6.102, 20.506], [7.092, -9.405, 20.506], [9.558, -9.038, 20.506], [12.025, -8.671, 20.506], [14.491, -8.304, 20.506], [16.958, -7.937, 20.506], [3.412, -0.842, 22.507], [5.21, -2.677, 22.507], [7.676, -2.31, 22.507], [10.143, -1.943, 22.507], [12.609, -1.576, 22.507], [15.076, -1.209, 22.507], [7.008, -4.512, 22.507], [9.474, -4.145, 22.507], [11.941, -3.778, 22.507], [14.407, -3.411, 22.507], [2.743, -3.044, 22.507], [6.339, -6.714, 22.507], [8.805, -6.347, 22.507], [11.272, -5.98, 22.507], [13.738, -5.613, 22.507], [16.205, -5.246, 22.507], [4.541, -4.879, 22.507], [8.137, -8.548, 22.507], [10.603, -8.181, 22.507], [13.07, -7.814, 22.507], [15.536, -7.448, 22.507], [3.872, -7.08, 22.507], [5.878, -0.475, 22.507], [8.345, -0.108, 22.507], [14.868, -9.649, 22.507], [17.334, -9.282, 22.507], [5.67, -8.915, 22.507]]}, "structure_relaxed_by_DFT": {"cell_angstrom": [[4.056, -9.908, 0.0], [14.13, 0.0, 0.0], [0.0, 0.0, 28.007]], "elements": ["O", "O", "O", "O", "O", "O", "La", "La", "La", "La", "Al", "Al", "Al", "Al", "O", "O", "O", "O", "O", "O", "O", "O", "O", "O", "O", "O", "La", "La", "La", "La", "Al", "Al", "Al", "Al", "O", "O", "O", "O", "O", "O", "O", "O", "O", "O", "O", "O", "La", "La", "La", "La", "Al", "Al", "Al", "Al", "O", "O", "O", "O", "O", "O", "O", "O", "O", "O", "O", "O", "La", "La", "La", "La", "Al", "Al", "Al", "Al", "O", "O", "O", "O", "O", "O", "O", "O", "O", "O", "O", "O", "La", "La", "La", "La", "Al", "Al", "Al", "Al", "O", "O", "O", "O", "O", "O", "O", "O", "O", "O", "O", "O", "La", "La", "La", "La", "Al", "Al", "Al", "Al", "O", "O", "O", "O", "O", "O", "Ni", "Ni", "Ni", "Ni", "Ni", "Ni", "Ni", "Ni", "Ni", "Ni", "Ni", "Ni", "Ni", "Ni", "Ni", "Ni", "Ni", "Ni", "Ni", "Ni", "Ni", "Ni", "Ni", "Ni", "Ni", "Ni", "Ni", "Ni", "Ni", "Ni", "Ni", "Ni", "Ni", "Ni", "Ni", "Ni", "Ni", "Ni", "Ni", "Ni", "Ni", "Ni", "Ni", "Ni", "Ni", "Ni", "Ni", "Ni", "Ni", "Ni", "Ni", "Ni", "Ni", "Ni", "Ni", "Ni", "Ni", "Ni", "Ni", "Ni", "Ni", "Ni", "Ni", "Ni", "Ni", "Ni", "Ni", "Ni", "Ni", "Ni", "Ni", "Ni", "Ni", "Ni", "Ni", "Ni", "Ni", "Ni", "Ni", "Ni", "Ni", "Ni", "Ni", "Ni", "Ni", "Ni", "Ni", "Ni", "Ni", "Ni", "Ni", "Ni", "Ni", "Ni", "Ni", "Ni", "Ni", "Ni", "Ni", "Ni", "Ni", "Ni", "Ni", "Ni", "Ni", "Ni", "Ni", "Ni"], "positions_angstrom": [[7.016, -8.366, 5.501], [4.988, -3.412, 5.501], [11.271, -1.504, 5.5], [13.299, -6.458, 5.5], [13.994, -3.25, 6.619], [16.022, -8.204, 6.619], [8.982, -7.933, 6.414], [6.954, -2.979, 6.414], [15.004, -5.385, 6.414], [12.976, -0.43, 6.414], [12.059, -6.616, 6.667], [10.031, -1.662, 6.667], [6.019, -9.119, 6.666], [3.991, -4.164, 6.666], [7.731, -5.211, 6.62], [5.703, -0.256, 6.62], [3.483, -5.816, 6.94], [1.455, -0.862, 6.94], [10.541, -5.791, 6.94], [8.513, -0.837, 6.94], [9.638, -3.254, 7.312], [11.666, -8.208, 7.312], [4.624, -8.256, 7.31], [2.596, -3.302, 7.31], [5.14, -3.922, 8.05], [7.168, -8.876, 8.05], [12.131, -3.669, 8.011], [14.159, -8.623, 8.011], [6.108, -6.216, 8.011], [4.08, -1.262, 8.011], [15.132, -2.465, 7.869], [17.16, -7.419, 7.869], [9.093, -4.97, 7.87], [7.065, -0.016, 7.87], [13.05, -5.984, 8.05], [11.022, -1.03, 8.05], [8.605, -6.692, 8.636], [6.577, -1.738, 8.636], [13.577, -1.581, 8.636], [15.605, -6.535, 8.636], [14.698, -4.066, 8.992], [16.726, -9.02, 8.992], [7.66, -4.134, 8.993], [9.688, -9.088, 8.993], [10.197, -4.731, 9.473], [12.225, -9.685, 9.473], [5.012, -9.512, 9.594], [2.984, -4.558, 9.594], [11.067, -7.043, 9.595], [9.039, -2.089, 9.595], [8.104, -8.254, 9.596], [6.076, -3.3, 9.596], [14.153, -5.771, 9.596], [12.125, -0.817, 9.596], [3.985, -6.816, 9.473], [1.957, -1.861, 9.473], [11.64, -2.546, 10.194], [13.668, -7.5, 10.194], [6.546, -7.362, 10.194], [4.518, -2.408, 10.194], [5.602, -4.894, 10.507], [7.618, -9.848, 10.527], [12.69, -4.972, 10.515], [10.661, -0.034, 10.487], [13.191, -0.58, 11.146], [15.22, -5.537, 11.116], [8.11, -5.36, 11.042], [6.09, -0.418, 11.053], [14.165, -2.866, 11.052], [16.196, -7.812, 11.005], [11.104, -4.138, 11.055], [13.132, -9.095, 11.052], [5.056, -6.605, 11.062], [3.025, -1.643, 11.068], [9.013, -7.657, 11.135], [7.008, -2.724, 11.142], [4.49, -8.292, 11.715], [2.463, -3.325, 11.643], [9.55, -3.295, 11.714], [11.558, -8.269, 11.644], [10.609, -5.729, 11.924], [8.593, -0.789, 11.95], [3.575, -5.805, 11.891], [1.568, -0.825, 12.003], [6.103, -6.393, 12.738], [4.093, -1.5, 12.761], [13.086, -6.124, 12.722], [11.119, -1.249, 12.631], [7.091, -8.716, 12.752], [5.089, -3.732, 12.697], [2.03, -4.935, 12.656], [-0.013, 0.006, 12.764], [10.096, -7.442, 12.681], [8.083, -2.456, 12.739], [12.004, -3.53, 12.736], [14.016, -8.547, 12.685], [7.594, -4.177, 13.313], [9.627, -9.159, 13.238], [14.615, -4.061, 13.256], [16.563, -9.084, 13.335], [13.659, -1.636, 13.548], [15.677, -6.549, 13.493], [8.621, -6.6, 13.549], [6.602, -1.638, 13.558], [9.42, -2.125, 14.103], [11.359, -7.153, 13.992], [4.003, -6.94, 14.086], [2.039, -2.141, 14.099], [10.108, -4.594, 14.082], [12.068, -9.441, 14.092], [7.171, -5.726, 14.087], [5.124, -0.746, 14.141], [13.248, -3.286, 14.131], [15.218, -8.156, 13.948], [5.084, -9.13, 14.144], [3.172, -4.282, 13.96], [12.545, -4.764, 14.924], [14.129, -8.388, 15.295], [5.725, -5.384, 15.113], [3.575, -0.062, 14.855], [3.208, -0.908, 16.59], [4.931, -2.669, 16.638], [7.414, -2.356, 16.614], [9.813, -2.017, 16.073], [12.333, -1.63, 16.574], [14.783, -1.225, 16.718], [6.767, -4.544, 16.584], [9.182, -4.174, 16.74], [11.693, -3.834, 16.528], [14.19, -3.389, 16.636], [2.458, -3.081, 16.761], [6.091, -6.81, 16.557], [8.527, -6.39, 16.606], [10.95, -6.038, 16.713], [13.446, -5.581, 16.523], [15.955, -5.28, 16.631], [4.251, -4.882, 16.568], [7.915, -8.618, 16.388], [10.345, -8.234, 16.65], [12.773, -7.824, 16.669], [15.287, -7.479, 16.63], [3.548, -7.134, 16.752], [5.712, -0.539, 16.62], [8.044, -0.162, 16.773], [14.611, -9.784, 16.617], [17.079, -9.351, 16.629], [5.294, -8.977, 16.137], [1.866, -0.372, 18.571], [3.643, -2.208, 18.621], [6.132, -1.851, 18.618], [8.666, -1.528, 18.572], [11.055, -1.128, 18.551], [13.48, -0.743, 18.646], [5.448, -4.053, 18.604], [7.86, -3.675, 18.618], [10.412, -3.317, 18.546], [12.847, -2.947, 18.604], [15.301, -2.568, 18.671], [4.793, -6.261, 18.605], [7.251, -5.897, 18.62], [9.707, -5.524, 18.646], [12.18, -5.15, 18.608], [14.648, -4.771, 18.587], [3.039, -4.449, 18.614], [6.588, -8.102, 18.473], [9.014, -7.718, 18.573], [11.528, -7.364, 18.625], [13.961, -6.964, 18.604], [16.382, -6.6, 18.626], [4.328, -0.005, 18.595], [10.806, -9.535, 18.654], [13.324, -9.192, 18.64], [15.799, -8.829, 18.624], [4.181, -8.498, 18.557], [0.538, 0.118, 20.599], [2.336, -1.717, 20.599], [4.803, -1.35, 20.599], [7.269, -0.983, 20.599], [9.736, -0.616, 20.599], [12.202, -0.249, 20.599], [4.134, -3.552, 20.599], [6.601, -3.185, 20.599], [9.067, -2.818, 20.599], [11.534, -2.451, 20.599], [14.0, -2.084, 20.599], [3.465, -5.754, 20.599], [5.932, -5.386, 20.599], [8.398, -5.02, 20.599], [10.865, -4.653, 20.599], [13.332, -4.286, 20.599], [15.798, -3.919, 20.599], [5.263, -7.588, 20.599], [7.73, -7.221, 20.599], [10.196, -6.854, 20.599], [12.663, -6.488, 20.599], [15.129, -6.12, 20.599], [7.061, -9.423, 20.599], [9.528, -9.056, 20.599], [11.994, -8.689, 20.599], [14.461, -8.322, 20.599], [16.927, -7.955, 20.599], [3.381, -0.86, 22.6], [5.179, -2.695, 22.6], [7.646, -2.328, 22.6], [10.112, -1.962, 22.6], [12.579, -1.594, 22.6], [15.045, -1.228, 22.6], [6.977, -4.53, 22.6], [9.444, -4.163, 22.6], [11.91, -3.796, 22.6], [14.376, -3.429, 22.6], [2.713, -3.062, 22.6], [6.308, -6.732, 22.6], [8.775, -6.365, 22.6], [11.241, -5.998, 22.6], [13.708, -5.631, 22.6], [16.174, -5.264, 22.6], [4.51, -4.897, 22.6], [8.106, -8.567, 22.6], [10.573, -8.2, 22.6], [13.039, -7.833, 22.6], [15.506, -7.466, 22.6], [3.842, -7.099, 22.6], [5.848, -0.494, 22.6], [8.314, -0.127, 22.6], [14.837, -9.668, 22.6], [17.303, -9.301, 22.6], [5.64, -8.934, 22.6]]}, "run_times": ["search of a film's placings with PET-MAD (228 atoms): 227 s on 16 vCPUs (Intel Xeon).", "r²SCAN+rVV10 relaxation of a slab, 3 runs (108 to 228 atoms): 137 to 5,999 s each on 60 vCPUs (AMD EPYC, Intel Xeon).", "r²SCAN+rVV10 relaxation of a slab, 2 runs (120 atoms): 116 to 1,103 s each on 16 vCPUs (Intel Xeon).", "r²SCAN+rVV10 levels of a slab (228 atoms): 403 s on 60 vCPUs (AMD EPYC)."]}